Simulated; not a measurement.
{"formula": "Mg3RhPd2", "space_group": "P4/mmm", "property": "surface energy and work function", "of": {"face": "(1 0 0)", "terminations": ["3 Mg, with RhPd2 at 1.57 Å beneath it as cut", "RhPd2, with 3 Mg at 1.57 Å beneath it as cut"]}, "method": {"name": "r²SCAN on a slab", "program": "dft", "known_error": "In our r²SCAN tests, work functions were 0.2 eV too low on average and up to 0.7 (37 faces of 16 crystals), and five elements' mean surface energies within 21% of measurement; compounds' are untested."}, "notes": ["The surface stress is rough: in our test on one face of a metal, it went from 0.8 to 1.9 N/m with the mesh and the thickness.", "The cut breaks 27.4 Mg–Pd (2.72 to 2.75 Å), 13.7 Mg–Rh (2.67 Å), 10.3 Mg–Mg (3.15 Å) and 6.8 Pd–Pd (3.15 Å) bonds per nm², for the two new faces together.", "The slab's two sides differ, so its energy and stress are their means, and any pair of numbers is in the order of the terminations.", "The slab is bare and stoichiometric. A learned potential (PET-OMat) chose its cut and starting positions, from which r²SCAN relaxed it, with its middle held. A reconstruction may have been missed, and no other thickness was tried."], "structure": {"cell": {"a": 3.145, "c": 9.285}, "sites": [["Mg", "1a", 0, 0, 0], ["Mg", "2g", 0, 0, 0.3412], ["Rh", "1d", 0.5, 0.5, 0.5], ["Pd", "2h", 0.5, 0.5, 0.1678]], "relaxed_in": "r²SCAN", "starting_structure": "a calculated one from the Alexandria database", "slab": {"atoms": 30, "thickness_A": 15.7, "surface_cell": {"a": 3.15, "b": 9.28, "gamma": 90.0}}}, "values": {"mean_surface_energy_J_per_m2": 1.76, "work_function_eV": [2.98, 4.36], "mean_tensile_surface_stress_averaged_over_directions_N_per_m": 0.7, "outer_atoms_move_out_from_slab_middle_A": [{"Mg": -0.07}, {"Rh": -0.2, "Pd": -0.15}]}, "ground_state": {"method": "r²SCAN", "program": "dft", "energy_above_hull_meV_per_atom": 9, "magnetic_order": "none"}, "notes_on_the_results": {"notes": ["Another cut of this face gives 1.73 J/m².", "The remaining notes are on the crystal's structure and ground state.", "The crystal lies 9 meV per atom above another structure of this formula, one built by analogy with a form of Mg₃RhCd₂, in space group Cmmm."]}, "run_times": {"this_property": ["The learned potential PET-OMat, first guess at the structure, which DFT may not use (6 atoms): 11 s on 4 vCPUs (AMD EPYC).", "The learned potential PET-OMat, screening and relaxations of candidate slabs, 3 runs (at most 112 atoms): from 28 s (1 face) to 3.3 min (14 faces) on 16 vCPUs (AMD EPYC), summing to 4.9 min.", "r²SCAN relaxation in a fixed cell, 4 runs (cell with vacuum): from 11 s (12 atoms, 144 k-points, 5 steps) to 75 s (60 atoms, 24 k-points, 4 steps) on 16 vCPUs, summing to 2.5 min.", "r²SCAN single point, 4 runs: from 23 s (12 atoms, 1,134 k-points) to 3.0 min (60 atoms, 54 k-points, cell with vacuum) on 16 vCPUs (Intel Xeon), summing to 6.0 min.", "r²SCAN single point, 4 runs: from 28 s (6 atoms, 2,268 k-points) to 97 s (6 atoms, 2,340 k-points) on 4 vCPUs (Intel Xeon), summing to 4.4 min.", "Together these used 3.9 vCPU-hours.", "These runs were for 4 cuts of its faces together."]}}